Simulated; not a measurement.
{"formula": "Ag2MgGeO4", "space_group": "I-4", "property": "electronic permittivity and Born charges", "method": {"name": "HSE06 perturbation theory, with the ions held, on the structure from r²SCAN", "program": "dft", "known_error": "In our tests of HSE06 on 19 crystals without moments, the electronic permittivity was typically 2% from the measured one, and at worst 35% too low."}, "notes": ["The indices and the reflectance, at normal incidence, hold well below the gap and above the vibrations, and the polarisability is by Clausius and Mossotti's relation. A single permittivity is a mean over directions, and the single index and the reflectance follow from the mean electronic permittivity. The principal indices are listed lowest first, and the birefringence is their spread.", "Tensors have x along a and y in the plane of a and b, and a Born tensor is that of the atom at its site's listed position, with a row for each direction of the field. An element's sites are numbered in the structure's order.", "The structure's stability wasn't tested in HSE06.", "The remaining notes are on the crystal's structure and ground state.", "r²SCAN puts Cu's and Ag's filled d levels too high, so such a compound's gap is typically 0.8 to 1.5 eV too narrow, and can close."], "caution": "Some of these results are doubtful; see the notes after them.", "structure": {"cell": {"a": 5.054, "c": 8.599}, "sites": [["Ag", "2a", 0, 0, 0], ["Ag", "2c", 0, 0.5, 0.25], ["Mg", "2b", 0, 0, 0.5], ["Ge", "2d", 0, 0.5, 0.75], ["O", "8g", 0.1624, 0.2665, 0.6324]], "relaxed_in": "r²SCAN", "starting_structure": "a calculated one from the Alexandria database"}, "values": {"electronic_permittivity": 3.62, "refractive_index": 1.9, "principal_refractive_indices": [1.879, 1.915, 1.915], "birefringence": 0.036, "reflectance_below_the_gap": 0.097, "electronic_polarisability_Å3_per_formula_unit": 12.2, "electronic_permittivity_tensor": [[3.67, 0, 0], [0, 3.67, 0], [0, 0, 3.53]], "born_charges_e": [{"site": "Ag1", "mean": 1.27, "tensor": [[1.28, 0.08, 0], [-0.08, 1.28, 0], [0, 0, 1.25]]}, {"site": "Ag2", "mean": 1.33, "tensor": [[1.52, 0.07, 0], [-0.07, 1.52, 0], [0, 0, 0.94]]}, {"site": "Mg", "mean": 2.02, "tensor": [[1.99, -0.1, 0], [0.1, 1.99, 0], [0, 0, 2.09]]}, {"site": "Ge", "mean": 3.19, "tensor": [[3.23, -0.34, 0], [0.34, 3.23, 0], [0, 0, 3.1]]}, {"site": "O", "mean": -1.95, "tensor": [[-1.95, 0.32, 0.27], [0.18, -2.06, -0.25], [0.21, -0.21, -1.85]]}]}, "ground_state": {"method": "r²SCAN", "program": "dft", "energy_above_hull_meV_per_atom": 42, "magnetic_order": "none"}, "notes_on_the_results": {"notes": ["Where the gap without exact exchange is narrow or closed, as it is here, HSE06's electronic permittivity can be far off."]}, "run_times": {"this_property": ["HSE06 single point (8 atoms, 75 k-points): 17 s on 16 vCPUs (AMD EPYC).", "HSE06 DFPT permittivity and Born charges with their ground state (8 atoms, 75 k-points): 5.0 min on 16 vCPUs (AMD EPYC).", "Together these used 85 vCPU-minutes."]}}